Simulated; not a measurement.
{"series": "Capture at the levels of Re_Si in β-Si₃N₄", "what_changes": "the charge", "about": "These values are gathered from the members' own records, and the series may have further members that aren't given here. A pair of members is compared in the methods that have both. The methods disagree on it if two put it in opposite orders, each by more than any stated margin, and it's otherwise too close to tell if one is within that margin. Signs are counted likewise. A percentage is null where the mean size is within the margin. Agreement between methods doesn't show that they're right.", "quantities": [{"quantity": "the level above the valence band, in eV", "methods_and_checks": ["DFT, in supercells of 120 to 224 sites, with the screened hybrid HSE06, r²SCAN with 1/ε∞ of exact exchange (DD-r²SCAN), the middle-range hybrid HISS and plain r²SCAN. Each has its own band edges and its own curves, along the line between the two charges' minima. A small v is a vacancy. HSE06's levels passed their lab check, missing 55 measured ones, mostly in Si, Ge and GaN, by 0.13 eV on average (10% of the gap), while HISS's and r²SCAN's failed it. HSE06's differences within a host missed by 0.14 eV, nearly their own mean size, its only three in oxides were about 0.4 eV too shallow, and no gate oxide or silicon nitride was checked."], "members": [{"member": "(+2/+1)", "HSE06": 0.78, "DD-r²SCAN": 1.14, "HISS": 1.01, "r²SCAN": 0.34}, {"member": "(+1/0)", "HSE06": 2.16, "DD-r²SCAN": 2.73, "HISS": 2.56, "r²SCAN": 1.71}, {"member": "(0/-1)", "HSE06": 3.46, "DD-r²SCAN": 4.06, "HISS": 3.97, "r²SCAN": 2.93}, {"member": "(-2/-3)", "note": "-2 is never the stable charge.", "HSE06": 3.73, "HISS": 4.32}, {"member": "(-3/-4)", "note": "-4 is never the stable charge. Its own record has further notes.", "HSE06": 5.34}, {"member": "(-5/-6)", "note": "Its own record has further notes.", "HSE06": 5.53, "DD-r²SCAN": 6.21, "HISS": 6.27, "r²SCAN": 4.87}], "agreement": {"margin": 0.03, "all methods": {"on_each_member's_sign": {"disagree": 0}, "on_each_pair's_order": {"agree": 10, "disagree": 0}}, "HISS against HSE06": {"on_each_member's_sign": {"disagree": 0}, "on_each_pair's_order": {"agree": 10, "disagree": 0}, "mean_difference": 0.494, "mean_absolute_difference_as_percent_of_the_mean_size": 15.8, "mean_absolute_difference_in_changes_between_members_as_percent_of_their_mean_size": 10.9}, "DD-r²SCAN against HSE06": {"on_each_member's_sign": {"disagree": 0}, "on_each_pair's_order": {"disagree": 0}, "mean_difference": 0.552, "mean_absolute_difference_as_percent_of_the_mean_size": 18.5, "mean_absolute_difference_in_changes_between_members_as_percent_of_their_mean_size": 6.4}, "r²SCAN against HSE06": {"on_each_member's_sign": {"disagree": 0}, "on_each_pair's_order": {"disagree": 0}, "mean_difference": -0.52, "mean_absolute_difference_as_percent_of_the_mean_size": 17.4, "mean_absolute_difference_in_changes_between_members_as_percent_of_their_mean_size": 4.8}}}, {"quantity": "the mean of the two charges' relaxation energies, in eV", "methods_and_checks": ["DFT, in supercells of 120 to 224 sites, with the screened hybrid HSE06, r²SCAN with 1/ε∞ of exact exchange (DD-r²SCAN), the middle-range hybrid HISS and plain r²SCAN. Each has its own band edges and its own curves, along the line between the two charges' minima. A small v is a vacancy. These missed their lab check: 20 in HSE06, mostly in GaN, were too large by 0.17 eV on average (53% of their mean), as an offset and not a factor, though changes within a host were good to 28%."], "members": [{"member": "(+2/+1)", "HSE06": 0.79, "DD-r²SCAN": 0.81, "HISS": 0.86, "r²SCAN": 0.71}, {"member": "(+1/0)", "HSE06": 0.62, "DD-r²SCAN": 0.65, "HISS": 0.66, "r²SCAN": 0.6}, {"member": "(0/-1)", "HSE06": 0.67, "DD-r²SCAN": 0.69, "HISS": 0.71, "r²SCAN": 0.64}, {"member": "(-2/-3)", "note": "-2 is never the stable charge.", "HSE06": 0.91, "HISS": 0.94}, {"member": "(-3/-4)", "note": "-4 is never the stable charge. Its own record has further notes."}, {"member": "(-5/-6)", "note": "Its own record has further notes.", "HSE06": 0.76, "DD-r²SCAN": 0.79, "HISS": 0.79, "r²SCAN": 0.74}]}, {"quantity": "the classical barrier to capturing an electron, in eV, where the level is in the gap and the curves give one under 2.5", "methods_and_checks": ["DFT, in supercells of 120 to 224 sites, with the screened hybrid HSE06, r²SCAN with 1/ε∞ of exact exchange (DD-r²SCAN), the middle-range hybrid HISS and plain r²SCAN. Each has its own band edges and its own curves, along the line between the two charges' minima. A small v is a vacancy. These missed their lab check: half of 16 in HSE06 were 0.12 to 2.3 eV where the measured activation energy is under 0.09, so a high one doesn't show that the real capture is slow."], "members": [{"member": "(+2/+1)", "note": "HSE06's is over 2.5."}, {"member": "(+1/0)", "note": "HSE06's is over 2.5."}, {"member": "(0/-1)"}, {"member": "(-2/-3)", "note": "-2 is never the stable charge."}, {"member": "(-3/-4)", "note": "-4 is never the stable charge. Its own record has further notes."}, {"member": "(-5/-6)", "note": "Its own record has further notes.", "HSE06": 0.09, "DD-r²SCAN": 0.0, "HISS": 0.07}]}, {"quantity": "the classical barrier to capturing a hole, in eV, where the level is in the gap and the curves give one under 2.5", "methods_and_checks": ["DFT, in supercells of 120 to 224 sites, with the screened hybrid HSE06, r²SCAN with 1/ε∞ of exact exchange (DD-r²SCAN), the middle-range hybrid HISS and plain r²SCAN. Each has its own band edges and its own curves, along the line between the two charges' minima. A small v is a vacancy. These missed their lab check: half of 16 in HSE06 were 0.12 to 2.3 eV where the measured activation energy is under 0.09, so a high one doesn't show that the real capture is slow."], "members": [{"member": "(+2/+1)", "HSE06": 0.0, "DD-r²SCAN": 0.04, "HISS": 0.01, "r²SCAN": 0.05}, {"member": "(+1/0)"}, {"member": "(0/-1)", "note": "HSE06's is over 2.5. r²SCAN's rests on an extended curve."}, {"member": "(-2/-3)", "note": "-2 is never the stable charge. HSE06's is over 2.5."}, {"member": "(-3/-4)", "note": "-4 is never the stable charge. Its own record has further notes. HSE06's is over 2.5."}, {"member": "(-5/-6)", "note": "Its own record has further notes. HSE06's is over 2.5."}]}]}